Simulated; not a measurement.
{"formula": "RbNa2PuF6", "space_group": "R3", "property": "electric field gradients and quadrupole couplings", "method": {"name": "r²SCAN+U (U = 1 eV on Pu)", "program": "dft", "known_error": "In our tests on 74 crystals, none a known magnet or with a U, 83 quadrupole couplings lay typically 10% from the measured ones, but small ones can be far off, and in four salts with nearly degenerate d orbitals Fe's Mössbauer splittings were mostly 1.6 to 3 times too large."}, "notes": ["The gradients are for atoms at rest. Vzz is the tensor's principal value of largest size. A coupling is the size of eQVzz/h, for the isotope's tabulated quadrupole moment Q (Stone, IAEA, INDC(NDS)-0833, 2021). A site's number counts its element's sites in the structure's order.", "Spin–orbit coupling is left out, which can move the gradients at and beside Pu. In our tests it moved some heavy elements' by next to nothing, and Bi's in Bi₂Se₃ by over half.", "The remaining notes are on the crystal's structure and ground state.", "With spin–orbit coupling a gap in r²SCAN+U is usually too narrow, so it needn't be nearer the real one than the gap without.", "r²SCAN+U can choose the wrong magnetic order, or give one to a crystal that really has none."], "caution": "The crystal's structure or ground state is in some doubt; see the notes after the results.", "structure": {"cell": {"a": 6.078, "c": 15.576}, "sites": [["Rb", "3a", 0, 0, 0], ["Na", "3a", 0, 0, 0.2265], ["Na", "3a", 0, 0, 0.7369], ["Pu", "3a", 0, 0, 0.524], ["F", "9b", 0.0261, 0.338, 0.8071], ["F", "9b", 0.1202, 0.7542, 0.2949]], "relaxed_in": "r²SCAN+U (U = 1 eV on Pu)", "starting_structure": "a calculated one from the Alexandria database"}, "values": {"sites": {"Rb": {"Vzz_1e21_V_per_m2": 4.2, "asymmetry": 0.1, "isotope": "87Rb", "quadrupole_coupling_size_MHz": 13.6, "highest_NQR_line_MHz": 6.79}, "Na1": {"Vzz_1e21_V_per_m2": 0.51, "asymmetry": 0.44, "Vzz_axis": "at 57° to its shortest bond (to F)", "isotope": "23Na", "quadrupole_coupling_size_MHz": 1.29, "highest_NQR_line_MHz": 0.667}, "Na2": {"Vzz_1e21_V_per_m2": 0.119, "asymmetry": 0.52, "Vzz_axis": "at 16° to its shortest bond (to F)", "isotope": "23Na", "quadrupole_coupling_size_MHz": 0.298, "highest_NQR_line_MHz": 0.156}, "Pu": {"Vzz_1e21_V_per_m2": null}, "F1": {"Vzz_1e21_V_per_m2": 1.85, "asymmetry": 0.71}, "F2": {"Vzz_1e21_V_per_m2": 2.69, "asymmetry": 0.56}}}, "ground_state": {"method": "r²SCAN+U", "program": "dft", "energy_above_hull_meV_per_atom": 69, "magnetic_order": "ferromagnetic", "kind_of_order_is_decided_in_this_method": false}, "notes_on_the_results": {"notes": ["In 10²¹ V/m², Vzz comes out as +19.4 (asymmetry 0.49) at Pu. That isn't given as a value, since the f shell may be partly filled, and this calculation can't be relied on for which of its orbitals are filled.", "The gradients are those of the magnetic state, whose order, uneven filling of the orbitals or slight distortion can give a site a gradient or an asymmetry that the structure's symmetry forbids. Where it makes a site's atoms differ, the largest is given. Vzz runs from −1.54 to +1.85 at F1 and from +1.75 to +2.69 at F2. An NQR line leaves out the hyperfine field of that order, which would split it.", "The remaining notes are on the crystal's structure and ground state.", "The ground state's moments on plutonium are the spins alone, without the orbital moments that spin–orbit coupling brings. The real moments on plutonium, and their order, may be quite different, or they may vanish.", "The magnetic order is undecided, since the lowest states are too close to rank with confidence.", "An order of the f orbitals strains the crystal by up to 0.6% and shifts atoms by up to 0.06 Å, which is averaged out in the structure that is given.", "The electrons with a U may settle in several states, and this is the lowest that a search found in this cell."]}, "run_times": {"this_property": ["r²SCAN+U single point with electric field gradients (10 atoms, 6×6×6 k-mesh, spin-polarised): 80 s on 16 vCPUs (Intel Xeon)."]}}